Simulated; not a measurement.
{"formula": "Zr3NiIrCuAl3", "space_group": "P-6", "property": "orbital make-up of the electronic states", "method": {"name": "r²SCAN, with Löwdin's projections of the states", "program": "our DFT code", "known_error": "In our tests on 61 crystals, our DFT code and VASP agreed within 0.05 eV on a centre and 1 point on a share nine times in ten, but another choice of orbitals often changes a share by 10 to 60% of itself, and typically moves a centre by 0.1 eV, or by 0.3 for an early metal's d and 0.7 for a metal's p."}, "notes": ["Our DFT code projects the states on free atoms' orbitals, made orthogonal by Löwdin's method, and our own script averages over energy, so counts and shares are approximate.", "A shell's centre is the mean energy of the middle 80% of its filled states, over all its element's atoms, and its marks are the means around their 10% and 90% points. Its count includes its share of the bonds, so a formally empty shell has one too.", "Energies are from the Fermi level, and states are counted down to −12 eV, or −17 for Zr 4d and Al 3p. A shell may have gaps between its marks, so its centre is a mean and needn't be a level. Weight in a distant band can pull a mark far out, and the centre too.", "Densities of states are of both spins, and are converged to about 5%, except beside narrow peaks and in dips. Those at the Fermi level are averaged over about 0.1 eV, so beside a steep edge they take in its tail.", "The rest of the states lies in shells that aren't named, such as most elements' outer s, or in no orbital, as between the atoms. Most metals' empty p shells aren't projected on, so their neighbours' counts and shares take in part of that weight.", "These states are calculated without spin–orbit coupling, which would split Ir 5d."], "structure": {"cell": {"a": 6.979, "c": 3.541}, "sites": [["Zr", "3j", 0.0032, 0.4053, 0], ["Ni", "1a", 0, 0, 0], ["Ir", "1d", "1/3", "2/3", 0.5], ["Cu", "1f", "2/3", "1/3", 0.5], ["Al", "3k", 0.246, 0.2427, 0.5]], "relaxed_in": "r²SCAN", "starting_structure": "a calculated one from the Open Quantum Materials Database"}, "values": {"filled_shells": {"Zr 4d": {"electrons_per_atom": 3.1, "centre_eV": -2.46, "lower_mark_eV": -5.2, "upper_mark_eV": -0.4}, "Ni 3d": {"electrons_per_atom": 8.9, "centre_eV": -2.34, "lower_mark_eV": -3.4, "upper_mark_eV": -1.2}, "Ir 5d": {"electrons_per_atom": 7.9, "centre_eV": -3.47, "lower_mark_eV": -4.8, "upper_mark_eV": -1.9}, "Cu 3d": {"electrons_per_atom": 9.6, "centre_eV": -3.54, "lower_mark_eV": -4.1, "upper_mark_eV": -2.7}, "Al 3p": {"electrons_per_atom": 2.4, "centre_eV": -3.02, "lower_mark_eV": -6.3, "upper_mark_eV": -0.6}}, "states_at_the_fermi_level_per_eV_per_atom": 0.3, "mean_states_per_eV_per_atom_in_ranges_from_the_fermi_level": {"−1.5 to 0 eV": 0.65, "−0.3 to 0 eV": 0.48, "0 to 0.3 eV": 0.24, "0 to 1.5 eV": 0.58}, "shares_at_the_fermi_level_percent": {"Zr 4d": 51, "Al 3p": 18, "Ir 5d": 8, "Ni 3d": 7, "Cu 3d": 3, "the rest": 12}, "states_at_the_fermi_level_per_eV_per_atom_of_its_element": {"Zr 4d": 0.45, "Ni 3d": 0.18, "Ir 5d": 0.22, "Cu 3d": 0.089, "Al 3p": 0.16}}, "ground_state": {"method": "r²SCAN", "program": "our DFT code", "energy_above_hull_meV_per_atom": 3, "magnetic_order": "none"}, "notes_on_the_results": {"notes": ["Within 1.5 eV of the Fermi level the density of states, per eV and atom and averaged over about 0.1 eV, is highest (1.03) at +1.05 eV. Within 1.5 eV of the Fermi level it is lowest (0.24) at +0.20 eV."]}, "run_times": {"this_property": ["Our DFT code, r²SCAN single point with density of states (9 atoms, 360 k-points, 2,299-point k-mesh for the density of states): 25 s on 16 vCPUs (AMD EPYC)."]}}